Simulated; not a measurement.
{"formula": "CaMgGe2O6", "space_group": "C2/c", "property": "elastic stiffness", "method": {"name": "r²SCAN, from the stresses under strains of about 1% with the atoms relaxed, at 0 K", "program": "dft", "known_error": "In our tests of r²SCAN on semiconductors and insulators without moments, the bulk modulus was typically 6% from the measured one (167 crystals), and the shear modulus 4%, mostly too high (57)."}, "notes": ["The constants are the independent ones, in Voigt's notation, with x along a and y in the plane of a and b.", "The first three moduli are a polycrystal's, as Hill's means of Reuss's and Voigt's bounds, and they give the sound speeds and the Debye temperature. The hydrostatic bulk modulus is a single crystal's, in the limit of zero pressure. The minimum conductivity is Cahill's estimate of what vibrations alone would carry in the same solid fully disordered, at high temperature, and isn't the crystal's.", "An elastically stable crystal can still have unstable vibrations.", "The remaining notes are on the crystal's structure and ground state.", "The gap in r²SCAN is typically 20 to 30% too narrow, by our tests."], "values": {"bulk_modulus_GPa": 106, "shear_modulus_GPa": 58.6, "young_modulus_GPa": 148, "poisson_ratio": 0.27, "elastically_stable": true, "elastic_constants_GPa": {"C11": 206, "C12": 70.7, "C13": 66.1, "C22": 154, "C23": 62.8, "C33": 220, "C44": 67.0, "C55": 44.1, "C66": 63.6, "C15": 19.0, "C25": 9.5, "C35": 10.2, "C46": 8.3}, "density_g_per_cm3": 4.28, "hydrostatic_bulk_modulus_GPa": 103, "bulk_modulus_bounds_GPa": [103, 109], "shear_modulus_bounds_GPa": [56.9, 60.3], "universal_anisotropy_index": 0.36, "bulk_over_shear_modulus": 1.81, "young_moduli_along_x_y_z_GPa": [162, 121, 186], "linear_compressibilities_along_x_y_z_per_TPa": [2.78, 4.33, 2.6], "longitudinal_sound_speed_km_per_s": 6.56, "transverse_sound_speed_km_per_s": 3.7, "mean_sound_speed_km_per_s": 4.12, "debye_temperature_K": 537, "minimum_lattice_thermal_conductivity_W_per_m_K": 1.5}, "structure": {"cell": {"a": 10.124, "b": 8.95, "c": 5.432, "beta": 105.28}, "sites": [["Ca", "4e", 0, 0.1949, 0.25], ["Mg", "4e", 0, 0.5886, 0.25], ["Ge", "8f", 0.2156, 0.0991, 0.7727], ["O", "8f", 0.1081, 0.4089, 0.1333], ["O", "8f", 0.1355, 0.2633, 0.6591], ["O", "8f", 0.1411, 0.0286, 0.0144]], "relaxed_in": "r²SCAN", "starting_structure": "a calculated one from the Materials Cloud three-dimensional crystals database, as copied in the data set Massive Atomic Diversity"}, "ground_state": {"method": "r²SCAN", "program": "dft", "energy_above_hull_meV_per_atom": 0, "magnetic_order": "none"}, "run_times": {"this_property": ["r²SCAN relaxation in a fixed cell for the elastic constants, 9 runs (20 atoms, 90 k-points): from 12 s (3 steps) to 23 s (5 steps) on 16 vCPUs (AMD EPYC), summing to 2.6 min."]}}